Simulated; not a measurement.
{"formula": "ScTa2Al4", "space_group": "I4/mmm", "property": "core-level binding energy in X-ray photoemission", "of": {"line": "Sc 2p3/2"}, "method": {"name": "HSE06 without the valence electrons' spin–orbit coupling, with a core electron lifted to the Fermi level on one atom in a supercell of 28 atoms, and the valence electrons relaxed (ΔSCF)", "program": "dft", "known_error": "In our tests without moments, this calculation in HSE06 missed 25 measured lines of B to Ti by 0.45 eV on average, mostly on the low side."}, "notes": ["The energies are the calculation's own, with no measured line to set their scale. In the supercell, the DFT code's search for a lower state of the electrons was off. Satellites, vibrations and surfaces are left out."], "values": {"binding_energy_from_the_fermi_level_eV": 398.41, "counted_from": "the Fermi level"}, "structure": {"cell": {"a": 6.749, "c": 5.422}, "sites": [["Sc", "2a", 0, 0, 0], ["Ta", "4d", 0, 0.5, 0.25], ["Al", "8h", 0.3033, 0.3033, 0]], "relaxed_in": "r²SCAN", "starting_structure": "a calculated one from the Alexandria database"}, "ground_state": {"method": "r²SCAN", "program": "dft", "energy_above_hull_meV_per_atom": 25, "magnetic_order": "none"}, "notes_on_the_results": {"notes": ["The same calculation in plain r²SCAN gives 400.89 eV. Part of that difference is the core's own, and alike in all of the element's crystals."]}, "run_times": {"this_property": ["HSE06 single point (7 atoms, 300 k-points): 16 s on 16 vCPUs (AMD EPYC).", "HSE06 ΔSCF core-level binding energy from a ground state and a spin-polarised core-hole run (28 atoms, 75 k-points): 15 min on 16 vCPUs (AMD EPYC).", "r²SCAN single point (7 atoms, 300 k-points): 5 s on 4 vCPUs (AMD EPYC).", "r²SCAN ΔSCF core-level binding energy from a ground state and a spin-polarised core-hole run (28 atoms, 75 k-points): 29 s on 16 vCPUs (AMD EPYC).", "Together these used 4.2 vCPU-hours."]}}